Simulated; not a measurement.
{"material": "amorphous Dy₀.₆Hf₀.₄O₁.₇ on GaN", "family": "amorphous insulators on GaN and silicon carbide", "design": {"channel": "GaN", "host": "Dy", "guest": "Hf", "share": 0.4, "nitrogen": 0}, "what": "one periodic stack of amorphous Dy₀.₆Hf₀.₄O₁.₇ and GaN(0001), with two interfaces", "formula": "Dy24Ga120Hf16H18N120O77", "method": "Quenched from the melt with the learned potential PET-MAD, and partly relaxed in r²SCAN (our DFT code) with the channel's inner planes held. The barriers use this stack's line-up, HSE06 edges for the channel, and dielectric-dependent PBE0 edges for the vibrating glass. The channel is two mirrored halves, whose backs are capped with hydrogen and face each other across a gap.", "check_against_measurements": {"summary": "Barriers for holes were compared with 18 photoemission values from three groups, mostly of simple oxides on GaN. A change of insulator within one group's values was 0.63 eV off, against 1.03 eV for predicting no change, but among the metal oxides alone it was hardly better than predicting no change. Barriers for electrons failed the same check (1.6 eV off, no better than no change), and oxynitrides, the interface's own dipole and the other properties are unchecked.", "properties": {"barrier for holes": {"bar": "missed, with an error in a change of 0.63 eV, where 0.5 was allowed and predicting no change gives 1.03", "least_change_taken_as_resolved": "0.65 eV"}}, "failed": {"barrier for electrons": "an error in a change of 1.63 eV, against a bar of 0.50 and 1.60 for predicting no change"}}, "known_limit": "Against 12 measured cases on GaN and SiC, ten of this method's conduction edges were within about 0.8 eV, as often high as low. MgO's was about 3 eV too low, and that of an oxide of Al and Ti 1.5 eV too high. So a change in the barrier for electrons between insulators was no better than predicting none. Where our DFT code holds a lanthanide's 4f shell in the core, it uses pslibrary's PAW files with an added f projector. That projector was set by agreement with VASP, so a repeat in VASP isn't wholly independent.", "caveats": ["The learned potential treated Dy as Y. DFT has Dy with its 4f shell in the core, so the edges leave out any 4f levels.", "By our own rule, a cell is partly crystallised if its cations' strongest Bragg peak is over half a perfect crystal's. Glassy ones have 0.15 to 0.4 of it, and some lie between.", "The hybrid's gaps of these glasses can miss those of real films by about 2 eV either way. Silica's is 9.9 eV against a measured 8.9 (Afanas'ev and Stesmans, 2000), and MgO's barriers on GaN are 2.3 eV for holes and 0.1 for electrons, against a measured 1.2 and 2.8 (Supardan and colleagues, 2019)."], "quench_ps": 13.8, "partly_crystallised": false, "strongest_bragg_peak_of_the_cations": 0.221, "barriers_ev": {"electrons": 1.529, "holes": 1.378}, "r2scan_gap_at_one_k_point_ev": 2.269, "largest_force_left_ev_angstrom": 0.084, "structure_from_learned_potential": {"lattice_angstrom": [[9.567, 5.524, 0.0], [-9.567, 5.524, 0.0], [0.0, 0.0, 46.027]], "sites_fractional": [["Ga", 0.0083, 0.5051, 0.6106], ["Ga", 0.1646, 0.8349, 0.6074], ["Ga", 0.0027, 0.0054, 0.61], ["Ga", 0.1622, 0.3304, 0.6073], ["Ga", 0.3356, 0.6707, 0.6092], ["Ga", 0.3353, 0.1762, 0.608], ["Ga", 0.4987, 0.5057, 0.6099], ["Ga", 0.6756, 0.8354, 0.6108], ["Ga", 0.4976, 0.001, 0.6073], ["Ga", 0.6695, 0.3342, 0.6101], ["Ga", 0.8333, 0.6629, 0.6109], ["Ga", 0.8342, 0.1661, 0.6099], ["N", 0.1697, 0.6707, 0.595], ["N", 0.3314, 0.0046, 0.5948], ["N", 0.1671, 0.1675, 0.5944], ["N", 0.3303, 0.5006, 0.5955], ["N", 0.5059, 0.8359, 0.5965], ["N", 0.5051, 0.3403, 0.5961], ["N", 0.6685, 0.666, 0.5959], ["N", 0.836, 0.0024, 0.5954], ["N", 0.6678, 0.1673, 0.5959], ["N", 0.8379, 0.4994, 0.5964], ["N", 0.9966, 0.8344, 0.5962], ["N", 0.9972, 0.335, 0.5956], ["Ga", 0.1668, 0.6665, 0.5528], ["Ga", 0.3328, 0.0007, 0.5526], ["Ga", 0.1663, 0.1661, 0.5524], ["Ga", 0.3333, 0.5001, 0.553], ["Ga", 0.5014, 0.8333, 0.5535], ["Ga", 0.5013, 0.3348, 0.5533], ["Ga", 0.6672, 0.6666, 0.5536], ["Ga", 0.8335, 0.0001, 0.5533], ["Ga", 0.6676, 0.1674, 0.5532], ["Ga", 0.8342, 0.5001, 0.5537], ["Ga", 0.9987, 0.8333, 0.5535], ["Ga", 0.999, 0.3337, 0.5531], ["N", 0.0, 0.5, 0.5393], ["N", 0.1667, 0.8333, 0.5393], ["N", 0.0, 0.0, 0.5393], ["N", 0.1667, 0.3333, 0.5393], ["N", 0.3333, 0.6667, 0.5393], ["N", 0.3333, 0.1667, 0.5393], ["N", 0.5, 0.5, 0.5393], ["N", 0.6667, 0.8333, 0.5393], ["N", 0.5, 0.0, 0.5393], ["N", 0.6667, 0.3333, 0.5393], ["N", 0.8333, 0.6667, 0.5393], ["N", 0.8333, 0.1667, 0.5393], ["Ga", 0.0, 0.5, 0.4967], ["Ga", 0.1667, 0.8333, 0.4967], ["Ga", 0.0, 0.0, 0.4967], ["Ga", 0.1667, 0.3333, 0.4967], ["Ga", 0.3333, 0.6667, 0.4967], ["Ga", 0.3333, 0.1667, 0.4967], ["Ga", 0.5, 0.5, 0.4967], ["Ga", 0.6667, 0.8333, 0.4967], ["Ga", 0.5, 0.0, 0.4967], ["Ga", 0.6667, 0.3333, 0.4967], ["Ga", 0.8333, 0.6667, 0.4967], ["Ga", 0.8333, 0.1667, 0.4967], ["N", 0.1667, 0.6667, 0.4828], ["N", 0.3333, 1.0, 0.4828], ["N", 0.1667, 0.1667, 0.4828], ["N", 0.3333, 0.5, 0.4828], ["N", 0.5, 0.8333, 0.4828], ["N", 0.5, 0.3333, 0.4828], ["N", 0.6667, 0.6667, 0.4828], ["N", 0.8333, 1.0, 0.4828], ["N", 0.6667, 0.1667, 0.4828], ["N", 0.8333, 0.5, 0.4828], ["N", 0.0, 0.8333, 0.4828], ["N", 1.0, 0.3333, 0.4828], ["Ga", 0.1667, 0.6667, 0.4403], ["Ga", 0.3333, 1.0, 0.4403], ["Ga", 0.1667, 0.1667, 0.4403], ["Ga", 0.3333, 0.5, 0.4403], ["Ga", 0.5, 0.8333, 0.4403], ["Ga", 0.5, 0.3333, 0.4403], ["Ga", 0.6667, 0.6667, 0.4403], ["Ga", 0.8333, 1.0, 0.4403], ["Ga", 0.6667, 0.1667, 0.4403], ["Ga", 0.8333, 0.5, 0.4403], ["Ga", 0.0, 0.8333, 0.4403], ["Ga", 1.0, 0.3333, 0.4403], ["N", 0.0, 0.5, 0.4264], ["N", 0.1667, 0.8333, 0.4264], ["N", 0.0, 0.0, 0.4264], ["N", 0.1667, 0.3333, 0.4264], ["N", 0.3333, 0.6667, 0.4264], ["N", 0.3333, 0.1667, 0.4264], ["N", 0.5, 0.5, 0.4264], ["N", 0.6667, 0.8333, 0.4264], ["N", 0.5, 0.0, 0.4264], ["N", 0.6667, 0.3333, 0.4264], ["N", 0.8333, 0.6667, 0.4264], ["N", 0.8333, 0.1667, 0.4264], ["Ga", 0.0, 0.5, 0.3839], ["Ga", 0.1667, 0.8333, 0.3839], ["Ga", 0.0, 0.0, 0.3839], ["Ga", 0.1667, 0.3333, 0.3839], ["Ga", 0.3333, 0.6667, 0.3839], ["Ga", 0.3333, 0.1667, 0.3839], ["Ga", 0.5, 0.5, 0.3839], ["Ga", 0.6667, 0.8333, 0.3839], ["Ga", 0.5, 0.0, 0.3839], ["Ga", 0.6667, 0.3333, 0.3839], ["Ga", 0.8333, 0.6667, 0.3839], ["Ga", 0.8333, 0.1667, 0.3839], ["N", 0.1667, 0.6667, 0.37], ["N", 0.3333, 1.0, 0.37], ["N", 0.1667, 0.1667, 0.37], ["N", 0.3333, 0.5, 0.37], ["N", 0.5, 0.8333, 0.37], ["N", 0.5, 0.3333, 0.37], ["N", 0.6667, 0.6667, 0.37], ["N", 0.8333, 1.0, 0.37], ["N", 0.6667, 0.1667, 0.37], ["N", 0.8333, 0.5, 0.37], ["N", 0.0, 0.8333, 0.37], ["N", 1.0, 0.3333, 0.37], ["H", 0.3333, 1.0, 0.3478], ["H", 0.1667, 0.1667, 0.3478], ["H", 0.3333, 0.5, 0.3478], ["H", 0.5, 0.8333, 0.3478], ["H", 0.6667, 0.6667, 0.3478], ["H", 0.6667, 0.1667, 0.3478], ["H", 0.8333, 0.5, 0.3478], ["H", 0.0, 0.8333, 0.3478], ["H", 1.0, 0.3333, 0.3478], ["Ga", 0.005, 0.4981, 0.0002], ["Ga", 0.1733, 0.8313, 0.0016], ["Ga", 0.0001, 0.9961, 0.0016], ["Ga", 0.1657, 0.326, 0.001], ["Ga", 0.3349, 0.6657, 0.0005], ["Ga", 0.332, 0.1638, 0.9998], ["Ga", 0.5035, 0.5014, 0.9998], ["Ga", 0.6666, 0.8354, 0.9957], ["Ga", 0.501, 0.9986, 0.9996], ["Ga", 0.6631, 0.3292, 0.0003], ["Ga", 0.8378, 0.6645, 0.9979], ["Ga", 0.8358, 0.1657, 0.0003], ["N", 0.1684, 0.6632, 0.015], ["N", 0.3376, 0.0013, 0.0144], ["N", 0.1666, 0.1621, 0.0149], ["N", 0.3337, 0.4969, 0.0131], ["N", 0.502, 0.8321, 0.0134], ["N", 0.4992, 0.3329, 0.0143], ["N", 0.672, 0.6703, 0.012], ["N", 0.832, 0.9968, 0.0135], ["N", 0.668, 0.1647, 0.0134], ["N", 0.8344, 0.4968, 0.0128], ["N", 0.0027, 0.8294, 0.0136], ["N", 0.0008, 0.3305, 0.0144], ["Ga", 0.1669, 0.666, 0.0569], ["Ga", 0.3344, 0.0007, 0.0565], ["Ga", 0.167, 0.1661, 0.0568], ["Ga", 0.3336, 0.4997, 0.0561], ["Ga", 0.5011, 0.8334, 0.0559], ["Ga", 0.4998, 0.3334, 0.0563], ["Ga", 0.668, 0.6682, 0.0552], ["Ga", 0.8322, 0.9989, 0.056], ["Ga", 0.6668, 0.1664, 0.0562], ["Ga", 0.8336, 0.5, 0.0558], ["Ga", 1.0, 0.8323, 0.0562], ["Ga", 0.9999, 0.3329, 0.0566], ["N", 0.0, 0.5, 0.0703], ["N", 0.1667, 0.8333, 0.0703], ["N", 0.0, 0.0, 0.0703], ["N", 0.1667, 0.3333, 0.0703], ["N", 0.3333, 0.6667, 0.0703], ["N", 0.3333, 0.1667, 0.0703], ["N", 0.5, 0.5, 0.0703], ["N", 0.6667, 0.8333, 0.0703], ["N", 0.5, 0.0, 0.0703], ["N", 0.6667, 0.3333, 0.0703], ["N", 0.8333, 0.6667, 0.0703], ["N", 0.8333, 0.1667, 0.0703], ["Ga", 0.0, 0.5, 0.1129], ["Ga", 0.1667, 0.8333, 0.1129], ["Ga", 0.0, 0.0, 0.1129], ["Ga", 0.1667, 0.3333, 0.1129], ["Ga", 0.3333, 0.6667, 0.1129], ["Ga", 0.3333, 0.1667, 0.1129], ["Ga", 0.5, 0.5, 0.1129], ["Ga", 0.6667, 0.8333, 0.1129], ["Ga", 0.5, 0.0, 0.1129], ["Ga", 0.6667, 0.3333, 0.1129], ["Ga", 0.8333, 0.6667, 0.1129], ["Ga", 0.8333, 0.1667, 0.1129], ["N", 0.1667, 0.6667, 0.1268], ["N", 0.3333, 1.0, 0.1268], ["N", 0.1667, 0.1667, 0.1268], ["N", 0.3333, 0.5, 0.1268], ["N", 0.5, 0.8333, 0.1268], ["N", 0.5, 0.3333, 0.1268], ["N", 0.6667, 0.6667, 0.1268], ["N", 0.8333, 1.0, 0.1268], ["N", 0.6667, 0.1667, 0.1268], ["N", 0.8333, 0.5, 0.1268], ["N", 0.0, 0.8333, 0.1268], ["N", 1.0, 0.3333, 0.1268], ["Ga", 0.1667, 0.6667, 0.1693], ["Ga", 0.3333, 1.0, 0.1693], ["Ga", 0.1667, 0.1667, 0.1693], ["Ga", 0.3333, 0.5, 0.1693], ["Ga", 0.5, 0.8333, 0.1693], ["Ga", 0.5, 0.3333, 0.1693], ["Ga", 0.6667, 0.6667, 0.1693], ["Ga", 0.8333, 1.0, 0.1693], ["Ga", 0.6667, 0.1667, 0.1693], ["Ga", 0.8333, 0.5, 0.1693], ["Ga", 0.0, 0.8333, 0.1693], ["Ga", 1.0, 0.3333, 0.1693], ["N", 0.0, 0.5, 0.1832], ["N", 0.1667, 0.8333, 0.1832], ["N", 0.0, 0.0, 0.1832], ["N", 0.1667, 0.3333, 0.1832], ["N", 0.3333, 0.6667, 0.1832], ["N", 0.3333, 0.1667, 0.1832], ["N", 0.5, 0.5, 0.1832], ["N", 0.6667, 0.8333, 0.1832], ["N", 0.5, 0.0, 0.1832], ["N", 0.6667, 0.3333, 0.1832], ["N", 0.8333, 0.6667, 0.1832], ["N", 0.8333, 0.1667, 0.1832], ["Ga", 0.0, 0.5, 0.2257], ["Ga", 0.1667, 0.8333, 0.2257], ["Ga", 0.0, 0.0, 0.2257], ["Ga", 0.1667, 0.3333, 0.2257], ["Ga", 0.3333, 0.6667, 0.2257], ["Ga", 0.3333, 0.1667, 0.2257], ["Ga", 0.5, 0.5, 0.2257], ["Ga", 0.6667, 0.8333, 0.2257], ["Ga", 0.5, 0.0, 0.2257], ["Ga", 0.6667, 0.3333, 0.2257], ["Ga", 0.8333, 0.6667, 0.2257], ["Ga", 0.8333, 0.1667, 0.2257], ["N", 0.1667, 0.6667, 0.2396], ["N", 0.3333, 1.0, 0.2396], ["N", 0.1667, 0.1667, 0.2396], ["N", 0.3333, 0.5, 0.2396], ["N", 0.5, 0.8333, 0.2396], ["N", 0.5, 0.3333, 0.2396], ["N", 0.6667, 0.6667, 0.2396], ["N", 0.8333, 1.0, 0.2396], ["N", 0.6667, 0.1667, 0.2396], ["N", 0.8333, 0.5, 0.2396], ["N", 0.0, 0.8333, 0.2396], ["N", 1.0, 0.3333, 0.2396], ["H", 0.3333, 1.0, 0.2618], ["H", 0.1667, 0.1667, 0.2618], ["H", 0.3333, 0.5, 0.2618], ["H", 0.5, 0.8333, 0.2618], ["H", 0.6667, 0.6667, 0.2618], ["H", 0.6667, 0.1667, 0.2618], ["H", 0.8333, 0.5, 0.2618], ["H", 0.0, 0.8333, 0.2618], ["H", 1.0, 0.3333, 0.2618], ["O", 0.2726, 0.885, 0.6992], ["O", 0.9731, 0.5114, 0.8938], ["Dy", 0.2724, 0.4675, 0.6739], ["O", 0.3302, 0.6671, 0.96], ["Hf", 0.4835, 0.3315, 0.9385], ["O", 0.3398, 0.1976, 0.6488], ["O", 0.5028, 0.9357, 0.9044], ["Dy", 0.0799, 0.4027, 0.795], ["O", 0.6725, 0.3305, 0.6508], ["O", 0.2642, 0.3341, 0.8528], ["Hf", 0.9946, 0.1401, 0.9364], ["O", 0.674, 0.6546, 0.7968], ["O", 0.1521, 0.2649, 0.7811], ["O", 0.8315, 0.1509, 0.6505], ["Hf", 0.6865, 0.0232, 0.8364], ["O", 0.2533, 0.8198, 0.7591], ["O", 0.5674, 0.8087, 0.7504], ["O", 0.6125, 0.1005, 0.7432], ["O", 0.0884, 0.0641, 0.905], ["Dy", 0.0317, 0.0811, 0.7507], ["Dy", 0.4815, 0.6722, 0.7897], ["O", 0.2397, 0.8099, 0.8428], ["O", 0.2003, 0.8335, 0.9622], ["Hf", 0.3455, 0.8253, 0.9353], ["Dy", 0.4243, 0.8627, 0.7281], ["O", 0.8726, 0.7232, 0.8436], ["Dy", 0.362, 0.973, 0.8736], ["O", 0.8555, 0.6638, 0.9571], ["O", 0.8459, 0.6454, 0.6507], ["Dy", 0.654, 0.126, 0.678], ["O", 0.7538, 0.2362, 0.9058], ["O", 0.6612, 0.4611, 0.9119], ["O", 0.2752, 0.5312, 0.7697], ["O", 0.2649, 0.1903, 0.7384], ["Dy", 0.55, 0.7237, 0.6827], ["O", 0.0187, 0.4927, 0.9602], ["O", 0.003, 0.995, 0.9612], ["Dy", 0.6819, 0.5752, 0.7432], ["O", 0.8177, 0.0136, 0.9103], ["O", 0.1202, 0.9958, 0.7937], ["Hf", 0.3271, 0.0279, 0.6676], ["O", 0.4763, 0.5127, 0.6499], ["O", 0.7079, 0.699, 0.7045], ["O", 0.5877, 0.4189, 0.8401], ["Dy", 0.0524, 0.8606, 0.9339], ["O", 0.9478, 0.0163, 0.7055], ["Dy", 0.639, 0.3181, 0.8778], ["O", 0.2165, 0.8509, 0.9072], ["O", 0.4686, 0.1607, 0.697], ["Hf", 0.3729, 0.5338, 0.8753], ["O", 0.5766, 0.9222, 0.6936], ["Hf", 0.2935, 0.3873, 0.7419], ["Hf", 0.9443, 0.3301, 0.8727], ["Dy", 0.8794, 0.8279, 0.6761], ["O", 0.3361, 0.1765, 0.9602], ["O", 0.0579, 0.2991, 0.9045], ["O", 0.5666, 0.1048, 0.8491], ["Hf", 0.6753, 0.0471, 0.9298], ["O", 0.846, 0.2928, 0.6999], ["O", 0.8744, 0.7842, 0.9045], ["Dy", 0.6494, 0.287, 0.811], ["O", 0.1419, 0.3006, 0.961], ["O", 0.8134, 0.3752, 0.8465], ["O", 0.5596, 0.8976, 0.8028], ["Dy", 0.1812, 0.4809, 0.9347], ["O", 0.7159, 0.8562, 0.845], ["O", 0.4759, 0.0178, 0.6469], ["O", 0.8865, 0.1762, 0.7525], ["O", 0.1318, 0.3043, 0.6469], ["Dy", 0.2601, 0.9099, 0.8016], ["O", 0.8395, 0.1565, 0.9593], ["Dy", 0.6812, 0.6816, 0.9295], ["O", 0.6458, 0.3231, 0.96], ["Hf", 0.1907, 0.7023, 0.6765], ["O", 0.1328, 0.312, 0.707], ["O", 0.0454, 0.6935, 0.7985], ["O", 0.2561, 0.0846, 0.8511], ["O", 0.4263, 0.193, 0.899], ["O", 0.451, 0.5996, 0.8344], ["Dy", 0.8421, 0.4631, 0.9347], ["O", 0.6625, 0.8454, 0.9553], ["Dy", 0.9082, 0.8006, 0.7973], ["O", 0.7087, 0.8246, 0.6497], ["Dy", 0.4756, 0.2215, 0.7462], ["O", 0.6832, 0.4225, 0.7118], ["O", 0.3328, 0.6728, 0.6494], ["Dy", 0.52, 0.371, 0.6767], ["O", 0.4252, 0.1491, 0.7931], ["Hf", 0.0546, 0.6672, 0.7529], ["O", 0.0435, 0.5293, 0.6513], ["O", 0.307, 0.6336, 0.9004], ["Dy", 0.8946, 0.9372, 0.8743], ["Dy", 0.277, 0.2134, 0.8119], ["O", 0.1735, 0.8434, 0.648], ["O", 0.8458, 0.9422, 0.7764], ["Dy", 0.028, 0.6343, 0.85], ["Hf", 0.7042, 0.9984, 0.7692], ["O", 0.3108, 0.6562, 0.7033], ["O", 0.0828, 0.4602, 0.8412], ["O", 0.9083, 0.7192, 0.7523], ["O", 0.011, 0.0233, 0.6502], ["Hf", 0.9914, 0.1669, 0.6762], ["O", 0.5765, 0.6298, 0.8839], ["O", 0.0312, 0.6324, 0.7068], ["O", 0.9819, 0.4626, 0.7599], ["O", 0.3547, 0.3909, 0.9084], ["Hf", 0.2593, 0.2086, 0.8847], ["Hf", 0.8081, 0.2963, 0.7418], ["O", 0.4236, 0.4699, 0.7064], ["O", 0.5047, 0.9878, 0.9589], ["O", 0.4699, 0.4265, 0.7625], ["O", 0.6943, 0.3642, 0.7668], ["Hf", 0.6533, 0.6294, 0.8421], ["Dy", 0.8576, 0.484, 0.6779], ["O", 0.7538, 0.1552, 0.8018], ["O", 0.88, 0.1371, 0.8543], ["O", 0.5171, 0.5051, 0.9594]]}, "structure_after_r2scan": {"lattice_angstrom": [[9.567, 5.524, 0.0], [-9.567, 5.524, 0.0], [0.0, 0.0, 46.027]], "sites_fractional": [["Ga", 0.0049, 0.5042, 0.6121], ["Ga", 0.1632, 0.8344, 0.608], ["Ga", 0.002, 0.005, 0.6085], ["Ga", 0.1627, 0.3311, 0.6073], ["Ga", 0.3329, 0.6708, 0.6098], ["Ga", 0.3332, 0.1748, 0.6084], ["Ga", 0.4975, 0.5067, 0.6103], ["Ga", 0.6738, 0.8353, 0.611], ["Ga", 0.4973, 0.0012, 0.6079], ["Ga", 0.6682, 0.3345, 0.6113], ["Ga", 0.8318, 0.6615, 0.611], ["Ga", 0.8347, 0.1667, 0.6114], ["N", 0.1664, 0.6693, 0.5955], ["N", 0.3308, 0.004, 0.5951], ["N", 0.1672, 0.1685, 0.5939], ["N", 0.3297, 0.5019, 0.5956], ["N", 0.5041, 0.8356, 0.5968], ["N", 0.5037, 0.3401, 0.5966], ["N", 0.6678, 0.6666, 0.5961], ["N", 0.8342, 0.0035, 0.5956], ["N", 0.6682, 0.168, 0.5968], ["N", 0.8361, 0.4982, 0.5966], ["N", 0.9955, 0.8331, 0.596], ["N", 0.9966, 0.3353, 0.5963], ["Ga", 0.1662, 0.6662, 0.5533], ["Ga", 0.3327, 0.0006, 0.5528], ["Ga", 0.1667, 0.1666, 0.5523], ["Ga", 0.3332, 0.5004, 0.5532], ["Ga", 0.5011, 0.8333, 0.5537], ["Ga", 0.5013, 0.335, 0.5537], ["Ga", 0.6672, 0.6667, 0.5537], ["Ga", 0.833, 0.0006, 0.5534], ["Ga", 0.6679, 0.1676, 0.5538], ["Ga", 0.8341, 0.4998, 0.554], ["Ga", 0.9986, 0.8329, 0.5534], ["Ga", 0.9986, 0.3338, 0.5537], ["N", 0.0, 0.5, 0.5393], ["N", 0.1667, 0.8333, 0.5393], ["N", 0.0, 0.0, 0.5393], ["N", 0.1667, 0.3333, 0.5393], ["N", 0.3333, 0.6667, 0.5393], ["N", 0.3333, 0.1667, 0.5393], ["N", 0.5, 0.5, 0.5393], ["N", 0.6667, 0.8333, 0.5393], ["N", 0.5, 0.0, 0.5393], ["N", 0.6667, 0.3333, 0.5393], ["N", 0.8333, 0.6667, 0.5393], ["N", 0.8333, 0.1667, 0.5393], ["Ga", 0.0, 0.5, 0.4967], ["Ga", 0.1667, 0.8333, 0.4967], ["Ga", 0.0, 0.0, 0.4967], ["Ga", 0.1667, 0.3333, 0.4967], ["Ga", 0.3333, 0.6667, 0.4967], ["Ga", 0.3333, 0.1667, 0.4967], ["Ga", 0.5, 0.5, 0.4967], ["Ga", 0.6667, 0.8333, 0.4967], ["Ga", 0.5, 0.0, 0.4967], ["Ga", 0.6667, 0.3333, 0.4967], ["Ga", 0.8333, 0.6667, 0.4967], ["Ga", 0.8333, 0.1667, 0.4967], ["N", 0.1667, 0.6667, 0.4828], ["N", 0.3333, 1.0, 0.4828], ["N", 0.1667, 0.1667, 0.4828], ["N", 0.3333, 0.5, 0.4828], ["N", 0.5, 0.8333, 0.4828], ["N", 0.5, 0.3333, 0.4828], ["N", 0.6667, 0.6667, 0.4828], ["N", 0.8333, 1.0, 0.4828], ["N", 0.6667, 0.1667, 0.4828], ["N", 0.8333, 0.5, 0.4828], ["N", 0.0, 0.8333, 0.4828], ["N", 1.0, 0.3333, 0.4828], ["Ga", 0.1667, 0.6667, 0.4403], ["Ga", 0.3333, 1.0, 0.4403], ["Ga", 0.1667, 0.1667, 0.4403], ["Ga", 0.3333, 0.5, 0.4403], ["Ga", 0.5, 0.8333, 0.4403], ["Ga", 0.5, 0.3333, 0.4403], ["Ga", 0.6667, 0.6667, 0.4403], ["Ga", 0.8333, 1.0, 0.4403], ["Ga", 0.6667, 0.1667, 0.4403], ["Ga", 0.8333, 0.5, 0.4403], ["Ga", 0.0, 0.8333, 0.4403], ["Ga", 1.0, 0.3333, 0.4403], ["N", 0.0, 0.5, 0.4264], ["N", 0.1667, 0.8333, 0.4264], ["N", 0.0, 0.0, 0.4264], ["N", 0.1667, 0.3333, 0.4264], ["N", 0.3333, 0.6667, 0.4264], ["N", 0.3333, 0.1667, 0.4264], ["N", 0.5, 0.5, 0.4264], ["N", 0.6667, 0.8333, 0.4264], ["N", 0.5, 0.0, 0.4264], ["N", 0.6667, 0.3333, 0.4264], ["N", 0.8333, 0.6667, 0.4264], ["N", 0.8333, 0.1667, 0.4264], ["Ga", 0.0, 0.5, 0.3839], ["Ga", 0.1667, 0.8333, 0.3839], ["Ga", 0.0, 0.0, 0.3839], ["Ga", 0.1667, 0.3333, 0.3839], ["Ga", 0.3333, 0.6667, 0.3839], ["Ga", 0.3333, 0.1667, 0.3839], ["Ga", 0.5, 0.5, 0.3839], ["Ga", 0.6667, 0.8333, 0.3839], ["Ga", 0.5, 0.0, 0.3839], ["Ga", 0.6667, 0.3333, 0.3839], ["Ga", 0.8333, 0.6667, 0.3839], ["Ga", 0.8333, 0.1667, 0.3839], ["N", 0.1667, 0.6667, 0.37], ["N", 0.3333, 1.0, 0.37], ["N", 0.1667, 0.1667, 0.37], ["N", 0.3333, 0.5, 0.37], ["N", 0.5, 0.8333, 0.37], ["N", 0.5, 0.3333, 0.37], ["N", 0.6667, 0.6667, 0.37], ["N", 0.8333, 1.0, 0.37], ["N", 0.6667, 0.1667, 0.37], ["N", 0.8333, 0.5, 0.37], ["N", 0.0, 0.8333, 0.37], ["N", 1.0, 0.3333, 0.37], ["H", 0.3333, 1.0, 0.3478], ["H", 0.1667, 0.1667, 0.3478], ["H", 0.3333, 0.5, 0.3478], ["H", 0.5, 0.8333, 0.3478], ["H", 0.6667, 0.6667, 0.3478], ["H", 0.6667, 0.1667, 0.3478], ["H", 0.8333, 0.5, 0.3478], ["H", 0.0, 0.8333, 0.3478], ["H", 1.0, 0.3333, 0.3478], ["Ga", 0.0019, 0.4982, 0.0013], ["Ga", 0.1722, 0.8316, 0.0017], ["Ga", 0.0001, 0.9971, 0.0014], ["Ga", 0.1649, 0.328, 0.0002], ["Ga", 0.3326, 0.6647, 0.0], ["Ga", 0.3313, 0.1644, 0.9998], ["Ga", 0.502, 0.5004, 0.9993], ["Ga", 0.6653, 0.8352, 0.9959], ["Ga", 0.5004, 0.9986, 0.9999], ["Ga", 0.6613, 0.3287, 0.0], ["Ga", 0.8358, 0.6648, 0.9981], ["Ga", 0.8359, 0.166, 0.0001], ["N", 0.1676, 0.6637, 0.0151], ["N", 0.3369, 0.0016, 0.0143], ["N", 0.166, 0.1639, 0.0146], ["N", 0.3331, 0.4973, 0.0129], ["N", 0.5002, 0.8313, 0.0133], ["N", 0.4983, 0.333, 0.0142], ["N", 0.6698, 0.6699, 0.0118], ["N", 0.8316, 0.9969, 0.0133], ["N", 0.668, 0.1649, 0.0133], ["N", 0.8314, 0.4969, 0.0132], ["N", 0.0018, 0.8299, 0.0135], ["N", 0.0001, 0.3306, 0.0145], ["Ga", 0.1671, 0.6663, 0.0569], ["Ga", 0.3344, 0.0009, 0.0565], ["Ga", 0.1669, 0.1666, 0.0566], ["Ga", 0.3334, 0.4996, 0.0558], ["Ga", 0.5006, 0.8331, 0.0558], ["Ga", 0.4996, 0.3335, 0.0562], ["Ga", 0.6675, 0.668, 0.0551], ["Ga", 0.8322, 0.9989, 0.0559], ["Ga", 0.6669, 0.1665, 0.0561], ["Ga", 0.8328, 0.4999, 0.0559], ["Ga", 0.9998, 0.8324, 0.0562], ["Ga", 0.9999, 0.3327, 0.0566], ["N", 0.0, 0.5, 0.0703], ["N", 0.1667, 0.8333, 0.0703], ["N", 0.0, 0.0, 0.0703], ["N", 0.1667, 0.3333, 0.0703], ["N", 0.3333, 0.6667, 0.0703], ["N", 0.3333, 0.1667, 0.0703], ["N", 0.5, 0.5, 0.0703], ["N", 0.6667, 0.8333, 0.0703], ["N", 0.5, 0.0, 0.0703], ["N", 0.6667, 0.3333, 0.0703], ["N", 0.8333, 0.6667, 0.0703], ["N", 0.8333, 0.1667, 0.0703], ["Ga", 0.0, 0.5, 0.1129], ["Ga", 0.1667, 0.8333, 0.1129], ["Ga", 0.0, 0.0, 0.1129], ["Ga", 0.1667, 0.3333, 0.1129], ["Ga", 0.3333, 0.6667, 0.1129], ["Ga", 0.3333, 0.1667, 0.1129], ["Ga", 0.5, 0.5, 0.1129], ["Ga", 0.6667, 0.8333, 0.1129], ["Ga", 0.5, 0.0, 0.1129], ["Ga", 0.6667, 0.3333, 0.1129], ["Ga", 0.8333, 0.6667, 0.1129], ["Ga", 0.8333, 0.1667, 0.1129], ["N", 0.1667, 0.6667, 0.1268], ["N", 0.3333, 1.0, 0.1268], ["N", 0.1667, 0.1667, 0.1268], ["N", 0.3333, 0.5, 0.1268], ["N", 0.5, 0.8333, 0.1268], ["N", 0.5, 0.3333, 0.1268], ["N", 0.6667, 0.6667, 0.1268], ["N", 0.8333, 1.0, 0.1268], ["N", 0.6667, 0.1667, 0.1268], ["N", 0.8333, 0.5, 0.1268], ["N", 0.0, 0.8333, 0.1268], ["N", 1.0, 0.3333, 0.1268], ["Ga", 0.1667, 0.6667, 0.1693], ["Ga", 0.3333, 1.0, 0.1693], ["Ga", 0.1667, 0.1667, 0.1693], ["Ga", 0.3333, 0.5, 0.1693], ["Ga", 0.5, 0.8333, 0.1693], ["Ga", 0.5, 0.3333, 0.1693], ["Ga", 0.6667, 0.6667, 0.1693], ["Ga", 0.8333, 1.0, 0.1693], ["Ga", 0.6667, 0.1667, 0.1693], ["Ga", 0.8333, 0.5, 0.1693], ["Ga", 0.0, 0.8333, 0.1693], ["Ga", 1.0, 0.3333, 0.1693], ["N", 0.0, 0.5, 0.1832], ["N", 0.1667, 0.8333, 0.1832], ["N", 0.0, 0.0, 0.1832], ["N", 0.1667, 0.3333, 0.1832], ["N", 0.3333, 0.6667, 0.1832], ["N", 0.3333, 0.1667, 0.1832], ["N", 0.5, 0.5, 0.1832], ["N", 0.6667, 0.8333, 0.1832], ["N", 0.5, 0.0, 0.1832], ["N", 0.6667, 0.3333, 0.1832], ["N", 0.8333, 0.6667, 0.1832], ["N", 0.8333, 0.1667, 0.1832], ["Ga", 0.0, 0.5, 0.2257], ["Ga", 0.1667, 0.8333, 0.2257], ["Ga", 0.0, 0.0, 0.2257], ["Ga", 0.1667, 0.3333, 0.2257], ["Ga", 0.3333, 0.6667, 0.2257], ["Ga", 0.3333, 0.1667, 0.2257], ["Ga", 0.5, 0.5, 0.2257], ["Ga", 0.6667, 0.8333, 0.2257], ["Ga", 0.5, 0.0, 0.2257], ["Ga", 0.6667, 0.3333, 0.2257], ["Ga", 0.8333, 0.6667, 0.2257], ["Ga", 0.8333, 0.1667, 0.2257], ["N", 0.1667, 0.6667, 0.2396], ["N", 0.3333, 1.0, 0.2396], ["N", 0.1667, 0.1667, 0.2396], ["N", 0.3333, 0.5, 0.2396], ["N", 0.5, 0.8333, 0.2396], ["N", 0.5, 0.3333, 0.2396], ["N", 0.6667, 0.6667, 0.2396], ["N", 0.8333, 1.0, 0.2396], ["N", 0.6667, 0.1667, 0.2396], ["N", 0.8333, 0.5, 0.2396], ["N", 0.0, 0.8333, 0.2396], ["N", 1.0, 0.3333, 0.2396], ["H", 0.3333, 1.0, 0.2618], ["H", 0.1667, 0.1667, 0.2618], ["H", 0.3333, 0.5, 0.2618], ["H", 0.5, 0.8333, 0.2618], ["H", 0.6667, 0.6667, 0.2618], ["H", 0.6667, 0.1667, 0.2618], ["H", 0.8333, 0.5, 0.2618], ["H", 0.0, 0.8333, 0.2618], ["H", 1.0, 0.3333, 0.2618], ["O", 0.2685, 0.8831, 0.6999], ["O", 0.9812, 0.5066, 0.8974], ["Dy", 0.2727, 0.4743, 0.6743], ["O", 0.3201, 0.6622, 0.9596], ["Hf", 0.4771, 0.3272, 0.9373], ["O", 0.333, 0.1911, 0.649], ["O", 0.503, 0.9308, 0.9051], ["Dy", 0.0821, 0.3996, 0.7995], ["O", 0.6681, 0.3315, 0.652], ["O", 0.2567, 0.3197, 0.8509], ["Hf", 0.9989, 0.1418, 0.9359], ["O", 0.6708, 0.6486, 0.7985], ["O", 0.1362, 0.255, 0.7809], ["O", 0.8376, 0.1579, 0.6529], ["Hf", 0.696, 0.0238, 0.8321], ["O", 0.24, 0.805, 0.7603], ["O", 0.5572, 0.7805, 0.7477], ["O", 0.5945, 0.0818, 0.7453], ["O", 0.0898, 0.0608, 0.9042], ["Dy", 0.03, 0.0675, 0.7507], ["Dy", 0.474, 0.6545, 0.7899], ["O", 0.2415, 0.8028, 0.8429], ["O", 0.1978, 0.834, 0.9623], ["Hf", 0.3445, 0.8262, 0.9359], ["Dy", 0.4124, 0.8569, 0.7294], ["O", 0.8681, 0.718, 0.8453], ["Dy", 0.3684, 0.9653, 0.8729], ["O", 0.8507, 0.6645, 0.9572], ["O", 0.841, 0.6424, 0.6508], ["Dy", 0.6538, 0.1287, 0.6795], ["O", 0.754, 0.2328, 0.9052], ["O", 0.6559, 0.4571, 0.911], ["O", 0.2631, 0.526, 0.7718], ["O", 0.2679, 0.1959, 0.7408], ["Dy", 0.5504, 0.729, 0.6844], ["O", 0.0061, 0.4928, 0.9617], ["O", 0.0066, 0.9974, 0.9611], ["Dy", 0.6716, 0.5905, 0.7428], ["O", 0.8195, 0.0111, 0.9103], ["O", 0.1153, 0.9879, 0.7934], ["Hf", 0.3266, 0.0253, 0.6681], ["O", 0.4738, 0.5161, 0.6501], ["O", 0.7177, 0.7206, 0.705], ["O", 0.5866, 0.4136, 0.8407], ["Dy", 0.0516, 0.8614, 0.9333], ["O", 0.9788, 0.0162, 0.7039], ["Dy", 0.6367, 0.3125, 0.8777], ["O", 0.2167, 0.8493, 0.9067], ["O", 0.4663, 0.1597, 0.6974], ["Hf", 0.3633, 0.5225, 0.8752], ["O", 0.5723, 0.9244, 0.6952], ["Hf", 0.2837, 0.3863, 0.7427], ["Hf", 0.9377, 0.3219, 0.8739], ["Dy", 0.8804, 0.8301, 0.6742], ["O", 0.3334, 0.1761, 0.9603], ["O", 0.058, 0.2955, 0.9041], ["O", 0.5742, 0.0985, 0.8469], ["Hf", 0.676, 0.0422, 0.9299], ["O", 0.8181, 0.2995, 0.7056], ["O", 0.8708, 0.78, 0.9048], ["Dy", 0.6458, 0.2834, 0.811], ["O", 0.1391, 0.3084, 0.9602], ["O", 0.8171, 0.3769, 0.8471], ["O", 0.5637, 0.8883, 0.8003], ["Dy", 0.1562, 0.4838, 0.9329], ["O", 0.7139, 0.8551, 0.8449], ["O", 0.477, 0.0182, 0.6475], ["O", 0.8675, 0.1329, 0.7451], ["O", 0.1391, 0.3059, 0.6469], ["Dy", 0.257, 0.9055, 0.802], ["O", 0.8406, 0.1546, 0.9591], ["Dy", 0.6753, 0.6796, 0.929], ["O", 0.6417, 0.3214, 0.9599], ["Hf", 0.1804, 0.6988, 0.6777], ["O", 0.1309, 0.3134, 0.7066], ["O", 0.0409, 0.6823, 0.8009], ["O", 0.2615, 0.0747, 0.8489], ["O", 0.4257, 0.1811, 0.8982], ["O", 0.4451, 0.5916, 0.8349], ["Dy", 0.8348, 0.4679, 0.9354], ["O", 0.6604, 0.8445, 0.9554], ["Dy", 0.9046, 0.7872, 0.7986], ["O", 0.7049, 0.8281, 0.6501], ["Dy", 0.481, 0.2272, 0.7455], ["O", 0.659, 0.4358, 0.7119], ["O", 0.3246, 0.6739, 0.6497], ["Dy", 0.5082, 0.3683, 0.6767], ["O", 0.4237, 0.1468, 0.7926], ["Hf", 0.0435, 0.6464, 0.7556], ["O", 0.0307, 0.5254, 0.653], ["O", 0.3039, 0.6273, 0.9001], ["Dy", 0.8925, 0.9328, 0.874], ["Dy", 0.2715, 0.2051, 0.8097], ["O", 0.1687, 0.8428, 0.6486], ["O", 0.8403, 0.923, 0.776], ["Dy", 0.0311, 0.6311, 0.8525], ["Hf", 0.6958, 0.9694, 0.7652], ["O", 0.3038, 0.6558, 0.7038], ["O", 0.0893, 0.4621, 0.8454], ["O", 0.8973, 0.6974, 0.7546], ["O", 0.0104, 0.0226, 0.6482], ["Hf", 0.0029, 0.1653, 0.6756], ["O", 0.5683, 0.6249, 0.8844], ["O", 0.0272, 0.6274, 0.7092], ["O", 0.9749, 0.4412, 0.764], ["O", 0.3535, 0.377, 0.9064], ["Hf", 0.2604, 0.1966, 0.8821], ["Hf", 0.8014, 0.2707, 0.7476], ["O", 0.4189, 0.4753, 0.7072], ["O", 0.5048, 0.987, 0.9593], ["O", 0.4619, 0.441, 0.7645], ["O", 0.6887, 0.3548, 0.7669], ["Hf", 0.6491, 0.6241, 0.8431], ["Dy", 0.8448, 0.4857, 0.6816], ["O", 0.7631, 0.1586, 0.7968], ["O", 0.8842, 0.1375, 0.8524], ["O", 0.5155, 0.5011, 0.9588]]}, "definitions": "The barrier for holes is the channel's valence edge less the insulator's, and that for electrons is the insulator's conduction edge less the channel's. By our own rule, the glass's valence edge passes over one filled level for every 20 anions, which in oxides usually puts it 0.2 to 0.7 eV under the highest, and with nitrogen can put it further. Its conduction edge passes over up to as many empty levels that are spread over fewer than ten atoms.", "run_times": ["r²SCAN and HSE06 on the channel's crystal in our DFT code (4 atoms): 11 s on 16 vCPUs (Intel Xeon).", "melt, quench and vibrations of the glass with PET-MAD, 6 runs (100 atoms): 856 to 1,541 s each on 4 vCPUs (AMD EPYC, Intel Xeon).", "r²SCAN relaxation of the glass in our DFT code, 6 runs (100 atoms): 119 to 404 s each on 16 vCPUs (AMD EPYC, Intel Xeon).", "levels of the glass in our DFT code, once with HSE06 and twice with dielectric-dependent PBE0, 6 runs (100 atoms): 365 to 754 s each on 16 vCPUs (AMD EPYC).", "melt and quench of the insulator on the channel with PET-MAD, 10 runs (285 atoms): 618 to 1,987 s each on 16 vCPUs (AMD EPYC, Intel Xeon).", "r²SCAN relaxation of the stack in our DFT code, 10 runs (375 atoms): 428 to 2,221 s each on 16 vCPUs (Intel Xeon)."]}